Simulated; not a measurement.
{"formula": "Cd4SeS3", "space_group": "Pmn2_1", "property": "lattice thermal conductivity", "of": {"temperature_K": 600}, "method": {"name": "the phonons' Boltzmann equation with three-phonon, four-phonon and isotope scattering, and wave-like tunnelling between branches, on forces from r²SCAN+rVV10", "program": "The DFT code, phono3py 4.13 and FourPhonon 1.3, with our own scripts for the force constants", "known_error": "In our tests near 300 K, some in PBEsol, crystals that were too anharmonic for this method or had imaginary modes came out at 0.3 to 4 times the measured value."}, "notes": ["Se and S are ordered here on sites with like surroundings, over which a real sample may mix them at random. The conductivity is the ordered model's. Scattering by disorder is left out, so the disordered alloy's may be several times lower, above all where it mixes unlike masses.", "An element's sites are numbered in the order in which the structure lists them.", "Wavevectors q are in the reciprocal axes of the conventional cell.", "The remaining notes are on the crystal's structure and ground state.", "The gap in r²SCAN+rVV10 is typically 20 to 30% too narrow, by our tests."], "caution": "Some of these results are doubtful; see the notes after them.", "values": {"conductivity_W_per_m_K": null}, "structure": {"cell": {"a": 8.371, "b": 7.25, "c": 6.812}, "sites": [["Cd", "2a", 0, 0.163, 0], ["Cd", "2a", 0, 0.8217, 0.4838], ["Cd", "4b", 0.2439, 0.6624, 0.9828], ["Se", "2a", 0, 0.1649, 0.6116], ["S", "2a", 0, 0.8295, 0.1113], ["S", "4b", 0.2491, 0.3342, 0.1104]], "relaxed_in": "r²SCAN+rVV10", "starting_structure": "a calculated one from the Alexandria database"}, "ground_state": {"method": "r²SCAN+rVV10", "program": "dft", "energy_above_hull_meV_per_atom": 2, "magnetic_order": "none"}, "notes_on_the_results": {"notes": ["The conductivity isn't settled, since in displacements as large as thermal motion's at 600 K the cubic forces are 33.0% of the harmonic ones, and we trust force constants of the lattice at rest only up to 30%. Its phonons' widths are on average 4.3% of their frequencies. The fitted force constants give no imaginary phonon.", "The solution itself came to 2.42 W/(m K), as a mean over directions. That and the figures below may be far off, and count as no values. In our tests, crystals that were too anharmonic mostly came out at 0.4 to 0.9 times their measured conductivities, but CuI at 4 times. The force constants were fitted to the forces in 86 randomly displaced supercells, with Born charges found by perturbation theory with r²SCAN.", "By direction, the solution came to 2.43 W/(m K) along a, 2.34 along b and 2.50 along c.", "The heat capacity is 1.58 MJ/(m³ K). In displacements as large as classical thermal motion's, the cubic forces are 33% of the harmonic ones. The strongest bonds set that figure, which says little of a loosely held atom. Over all the modes, most of which carry little heat, the phonons' widths are on average 4.3% of their frequencies, and would be 2.1% without four-phonon scattering. Four-phonon collisions make 46% of the scattering of those that carry the heat.", "Half of the heat is carried by phonons below 27 cm⁻¹, and nine tenths below 71, in a spectrum that reaches 298 and whose widest gap runs from 194 to 245. Half is carried by free paths of over 59 nm, in modes that hold 0.59% of the heat capacity. Half is carried by phonons that are faster than 1.7 km/s, and half by those that live longer than 35 ps. These medians follow whichever modes still carry the heat, so more scattering can raise them.", "By frequency, in steps of 20 cm⁻¹ from zero, the shares of the heat are 25, 50, 11, 5, 3 and 3%, with 2% above 120. By branch, counted from the lowest at each wavevector, the first 6 carry 22, 28, 24, 3, 1 and 1%, and the other 42 together 21%.", "These are the 8 modes with the largest shares of the heat on this mesh of 441 wavevectors, each with its number of equivalent wavevectors, its frequency, speed and lifetime, and their joint share: branch 3 at q = (1/7, 0, 0), ×2, 23 cm⁻¹, 3.9 km/s, 95 ps, 5.2%; branch 3 at q = (0, 1/7, 0), ×2, 26 cm⁻¹, 3.9 km/s, 77 ps, 5.1%; branch 3 at q = (0, 0, 1/9), ×2, 25 cm⁻¹, 4.5 km/s, 48 ps, 3.3%; branch 2 at q = (0, 1/7, 1/9), ×4, 17 cm⁻¹, 2.3 km/s, 88 ps, 3.1%; branch 3 at q = (1/7, 1/7, 0), ×4, 34 cm⁻¹, 3.6 km/s, 35 ps, 3.0%; branch 3 at q = (1/7, 0, 1/9), ×4, 31 cm⁻¹, 3.8 km/s, 34 ps, 3.0%; branch 2 at q = (1/7, 1/7, 1/9), ×8, 18 cm⁻¹, 2.0 km/s, 60 ps, 2.8%; branch 2 at q = (1/7, 0, 1/9), ×4, 17 cm⁻¹, 2.3 km/s, 72 ps, 2.3%. The modes nearest Γ also stand for the longer waves that the mesh misses, so their shares, and those of the lowest frequencies, depend on the mesh. The four-phonon rates are sampled at random, so the lifetime and share of a mode that is scattered mostly that way can be far off.", "It would be 121% higher without four-phonon scattering, 1% higher with one isotope of each element, and 1% lower by relaxation times, which treat every collision as resisting the flow. The rise without four-phonon scattering is more than those collisions' share suggests, partly since it rests on modes with little other scattering, which are sampled coarsely. Tunnelling between modes gives 8% of it, or 0.19 W/(m K), which is left out of the shares of the heat above. Our own correction for the longest sound waves, which phono3py's mesh samples poorly, gives 15% of the conductivity. In grains of 100 nm, whose walls scatter every phonon, it is 1.51 W/(m K), or 62% as much. That includes 0.19 W/(m K) of tunnelling, which was calculated again with the walls' scattering added to the modes' widths. Of the heat in those grains, tunnelling aside, half is carried below 34 cm⁻¹ and nine tenths below 94, and the lowest three branches carry 57%. With tunnelling, the conductivity within such a grain is 1.49 W/(m K) along a, 1.44 along b and 1.60 along c. Tunnelling isn't calculated again for the mean values without four-phonon scattering and with one isotope of each element, but is held at 0.19 W/(m K).", "By the fitted force constants, the lowest optical mode at Γ is 35 cm⁻¹, moving the atoms mostly along a, with 72% of its kinetic energy on Cd (68% on Cd3) and 21% on Se; and the lowest mode of the waves that double the cell, at q = (0, 1/2, 0), is 27 cm⁻¹, moving the atoms mostly along a, with 72% of its kinetic energy on Cd (49% on Cd3 and 14% on Cd1) and 18% on Se. Under 40 cm⁻¹ the fit can be off by tens of cm⁻¹, and can hide a weak instability. A mode can be low because its atoms are heavy, so these shares needn't show which atom is held most loosely.", "At 600 K its phonons are strongly damped. Heat then also shifts their frequencies, which is left out, and can change the value by a third or more.", "A separate calculation of its harmonic spectrum, by frozen waves, found no imaginary mode at its own wavevectors."]}, "run_times": {"this_property": ["Drawing of randomly displaced supercells: 2 s on 4 vCPUs (AMD EPYC).", "r²SCAN+rVV10 single point, 90 runs: from 11 s (48 atoms, 6 k-points) to 2.1 min (80 atoms, 16 k-points) on 16 vCPUs, summing to 40 min.", "r²SCAN DFPT permittivity and Born charges with their ground state (16 atoms, 72 k-points, further k-points of its own for the field's response): 4.4 min on 16 vCPUs (Intel Xeon).", "phono3py and FourPhonon, phonon Boltzmann transport with three-phonon scattering and randomly sampled four-phonon processes, after a fit of force constants to given forces (16 atoms, 441 three-phonon q-points): 2.7 min on 16 vCPUs (AMD EPYC).", "Together these used 12 vCPU-hours."]}}